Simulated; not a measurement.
{"subject": "Diffusion of one Zr adatom on bare CoSi₂(111), ending in a Si–Co–Si trilayer", "series": ["Adatoms on bare CoSi₂(111), ending in a Si–Co–Si trilayer, in which the adatom changes", "Zr adatoms on bare faces of compounds and semiconductors, in which the substrate changes"], "substrate": "The cell has Co₂₇Si₅₄ and one adatom, in 11.26 × 11.26 Å at 120°, and is 23.1 Å high. The slab was cut from the bulk crystal, with 3 Si–Co–Si trilayers. The lowest is held at the bulk's places. Its lattice constants are r²SCAN+rVV10's. The clean slab was relaxed in each semilocal method, also from one random shake, which found nothing lower by over 0.02 eV.", "method": {"r²SCAN+rVV10": "Plane-wave PAW in the DFT code, with a cutoff of 510 eV (the middle of a smooth one), 3 × 3 k-points centred on Γ, Gaussian smearing of 0.15 eV extrapolated to zero, and a dipole correction. Sites and saddles were run without spin, unless a test of each found a lower magnetic state. Each site and saddle is converged to 0.03 eV/Å on DFT's own forces, and each saddle's DFT curvature along its path is negative or nearly zero, unless a doubt says otherwise. Forces had an SCF tolerance of 1e-6 eV an atom, which is looser than the default. Each energy had the default, and the program's search for lower electronic states.", "rev-vdW-DF2": "Converged in the same way in the same cell, with a cutoff of 420 eV. Its points began at r²SCAN+rVV10's, and it had no search of its own for other sites or paths.", "RPBE": "Converged in the same way in the same cell, with a cutoff of 420 eV. Its points began at r²SCAN+rVV10's, and it had no search of its own for other sites or paths.", "search": "The learned potential PET-OMat-S v1.0.0, corrected to this case's 12 r²SCAN+rVV10 points, proposed the structures. From 7 unlike places it found 3 sites and traced 2 paths between sites. Exchange with the surface's atoms isn't covered. Every energy here is DFT's, but which sites a saddle joins, and the stability of each point in other directions, rest on that corrected potential.", "left_out": "The energies have no zero-point or thermal part, and no spin–orbit coupling. The cell is neutral, and the surface has no defects but those named."}, "known_errors": ["Against 87 measured barriers on flat faces, mostly of metals, r²SCAN+rVV10's median error is 26% (0.08 eV), more often too high than too low, which misses our mark of 20%. Between cases that share an adatom or a substrate and differ by over 0.1 eV, it has the right order in 169 of 186 pairs, with a mean error of 47% of the mean difference. The measurements have errors too, and those of different laboratories sometimes differ severalfold. Only 9 of them aren't on metals (Ge(001), Si(001), TiO2(110), graphene), and there the median error is 31% (0.09 eV), or 26% in PBEsol.", "Against 26 measured adsorption energies of metal atoms, nearly all on metals, r²SCAN+rVV10's median error is 26% (0.53 eV; always guessing the measured median gives 15%), and it binds too strongly in 21. That misses our mark of 10%.", "A harder search from other starts, begun on another potential, was made for 19 random cases of this sort (4 slower ones, on the less symmetric faces above all, had not ended, and may do worse). It changed 1 of 18 barriers by over 0.03 eV (+0.12 eV), and 3 more had a value in only one of the searches. Rearranged structures are only met by chance, and it met one over 0.1 eV below the usual search's lowest in 4 of those cases. In one its lowest site was 0.1 eV (3%) lower.", "Thicker or wider slabs of this sort weren't tried with an adatom."], "meanings": "An adsorption energy is from the clean slab and the free atom, and is negative where the atom binds. A barrier for hopping is the highest saddle on the lowest route that was found from the adatom's lowest site to a copy of it, less that site's energy. A structure counts as rearranged, and not as a site, if an atom of the slab has left its place, or if the adatom lies over 2 Å below where it would touch the slab from above (by covalent radii).", "energies_eV": {"barrier for hopping, in the easiest direction": {"r²SCAN+rVV10": 1.655, "rev-vdW-DF2": 1.482, "RPBE": 1.559}, "adsorption energy": {"r²SCAN+rVV10": -7.626, "rev-vdW-DF2": -7.512, "RPBE": -6.883}}, "agreement_between_methods": ["The barrier for hopping spans 0.173 eV among these 3 methods, or 11% of their mean size.", "The adsorption energy spans 0.743 eV among these 3 methods, or 10% of their mean size.", "They agree on the sign of each energy that more than one of them gives."], "rates_per_second": {"about": "At 25, 100, 250 and 400 °C, for crossing one copy of that saddle from the site that its barrier counts from, by transition-state theory with no tunnelling or recrossing. Every method takes r²SCAN+rVV10's prefactors, which treat the adatom alone, on a held slab, as a quantum harmonic oscillator. The prefactors haven't been checked against measurements, and an error of 0.1 eV in a barrier changes a rate 49-fold at 25 °C and 5.6-fold at 400 °C.", "hopping, in the easiest direction": {"prefactor": "5.4e12, 5.3e12, 5.3e12, 5.2e12 (from vibrations of 5.2, 5.2 and 6.0 THz at the site, and 4.7 and 6.7 THz across the saddle)", "r²SCAN+rVV10": "5.7e-16, 2.4e-10, 6.0e-4, 2.1e0", "rev-vdW-DF2": "4.8e-13, 5.1e-8, 2.8e-2, 4.2e1", "RPBE": "2.4e-14, 4.7e-9, 5.0e-3, 1.1e1", "fastest_over_slowest": "8.4e2, 2.2e2, 46, 20"}}, "routes_in_r²SCAN+rVV10": {"barrier for hopping, in the easiest direction": "Routes of this height span the whole plane. On the corrected potential one of them has 2 moves, of 2.2 and 2.2 Å, and advances by (-3.8, 0.0) Å."}, "sites_and_saddles_in_r²SCAN+rVV10": {"lowest site": {"nearest_neighbours_A": "3 Si at 2.59, 1 Si at 2.67, 3 Co at 2.73", "height_over_the_clean_slab's_outermost_atom_A": 1.13, "most_displaced_atom_of_the_slab": "Si, by 0.22 Å", "adatom's_Bader_charge_e": 1.44, "adatom's_Hirshfeld_moment_muB": 0.0, "change_in_the_work_function_eV": -1.09, "atoms_around_the_adatom_A": "Zr 0.00 0.00 0.00; Si 2.05 1.18 -1.04; Si -2.05 1.18 -1.04; Si 0.00 -2.37 -1.04; Si 0.00 0.00 -2.67; Co 0.00 2.13 -1.71; Co -1.84 -1.06 -1.71; Co 1.84 -1.06 -1.71"}, "saddle of the hop": {"energy_over_the_lowest_site_eV": 1.655, "nearest_neighbours_A": "1 Co at 2.25", "height_over_the_clean_slab's_outermost_atom_A": 1.47, "most_displaced_atom_of_the_slab": "Si, by 0.17 Å", "adatom's_Bader_charge_e": 1.29, "adatom's_Hirshfeld_moment_muB": 0.0, "change_in_the_work_function_eV": -1.28, "adatom's_rough_share_of_the_motion_along_the_path": 0.89, "atoms_around_the_adatom_A": "Zr 0.00 0.00 0.00; Co 0.53 -0.31 -2.17; Si 0.61 2.01 -1.49; Si -1.44 -1.53 -1.49; Si 2.40 -1.39 -1.37; Si -1.34 0.77 -2.97; Co -1.35 2.91 -2.10; Co -3.20 -0.29 -2.10; Si 0.54 -2.48 -2.95; Si 2.42 0.77 -2.95; Si -3.24 1.87 -1.46"}, "other site 1": {"energy_over_the_lowest_site_eV": 1.533, "nearest_neighbours_A": "1 Co at 2.25", "height_over_the_clean_slab's_outermost_atom_A": 1.49, "most_displaced_atom_of_the_slab": "Si, by 0.15 Å", "adatom's_Bader_charge_e": 1.3, "adatom's_Hirshfeld_moment_muB": 0.0, "change_in_the_work_function_eV": -1.27, "atoms_around_the_adatom_A": "Zr 0.00 0.00 0.00; Co 0.00 0.00 -2.25; Si 1.95 -1.12 -1.47; Si 0.00 2.25 -1.47; Si -1.95 -1.12 -1.47; Si 1.88 1.08 -2.98; Si 0.00 -2.17 -2.98; Si -1.88 1.08 -2.98"}}, "clean_surface": {"work_function_eV": {"r²SCAN+rVV10": 5.36, "rev-vdW-DF2": 5.28, "RPBE": 5.04}}, "free_atom": {"moment_muB": {"r²SCAN+rVV10": 4.0, "rev-vdW-DF2": 2.0, "RPBE": 2.0}, "note": "Each is that method's lowest state, while the real atom has 2 unpaired electrons (by ASE's table)."}, "run_times": ["r²SCAN+rVV10 relaxation of a clean slab (81 atoms): 831 s on 16 vCPUs (AMD EPYC).", "search for sites and paths on the learned potential PET-OMat-S v1.0.0 (82 atoms): 61 s on 8 vCPUs (Intel Xeon).", "r²SCAN+rVV10 single points that steer the search in the DFT code, 3 runs (82 atoms): 13 to 25 s each on one H100.", "search for sites and paths on the learned potential PET-OMat-S v1.0.0, corrected to the DFT points so far, 3 runs (82 atoms): 95 to 263 s each on 8 vCPUs (AMD EPYC, Intel Xeon).", "r²SCAN+rVV10 points that settle a minimum, and its search for lower states, in the DFT code, 2 runs (82 atoms): 37 to 41 s each on one H100.", "r²SCAN+rVV10 points that settle a saddle, and its search for lower states, in the DFT code (82 atoms): 44 s on one H100.", "r²SCAN+rVV10 single point of a clean slab, with the search for lower states, in the DFT code (81 atoms): 349 s on 16 vCPUs (AMD EPYC).", "r²SCAN+rVV10 states of a free atom in the DFT code (1 atoms): 112 s on 8 vCPUs (AMD EPYC).", "r²SCAN+rVV10 single points for the adatom's vibrations in the DFT code, 2 runs (82 atoms): 22 to 40 s each on one H100.", "rev-vdW-DF2 relaxation of a clean slab, 2 runs (81 atoms): 42 to 301 s each on 16 vCPUs (AMD EPYC).", "rev-vdW-DF2 single point of a clean slab, with the search for lower states, in the DFT code (81 atoms): 312 s on 16 vCPUs (AMD EPYC).", "rev-vdW-DF2 states of a free atom in the DFT code (1 atoms): 60 s on 8 vCPUs (AMD EPYC).", "rev-vdW-DF2 points that settle a minimum, and its search for lower states, in the DFT code (82 atoms): 24 s on one H100.", "rev-vdW-DF2 points that settle a saddle, and its search for lower states, in the DFT code (82 atoms): 32 s on one H100.", "RPBE relaxation of a clean slab, 2 runs (81 atoms): 31 to 265 s each on 16 vCPUs (AMD EPYC, Intel Xeon).", "RPBE single point of a clean slab, with the search for lower states, in the DFT code (81 atoms): 216 s on 16 vCPUs (AMD EPYC).", "RPBE states of a free atom in the DFT code (1 atoms): 22 s on 8 vCPUs (AMD EPYC).", "RPBE points that settle a minimum, and its search for lower states, in the DFT code (82 atoms): 36 s on one H100.", "RPBE points that settle a saddle, and its search for lower states, in the DFT code (82 atoms): 37 s on one H100."]}